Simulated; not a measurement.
{"step": "Ti(CH3)Cl3* → Ti(CH3)Cl2* + Cl*", "covered_by": "CH3*, 10 in the cell, or 7.1 a nm²", "face": "Al₃Ti(110)", "about": "Part of a network of reactions for the thermal atomic layer deposition of Al3Ti on itself. The slab was cut from the crystal at rev-vdW-DF2's lattice (a = 3.833, c = 8.610 Å), and is 8.1 Å thick, with its lowest 57% of atoms held and Al outermost. In rev-vdW-DF2 it had the lowest surface energy of 23 endings of 9 low-index faces that aren't polar, each in its smallest cell, at chemical potentials midway between those of the film's equilibria with its two neighbouring solids. In rev-vdW-DF2's tests of this slab with Cl, CO and an adatom, a finer k-mesh than the energies' moved an energy of adsorption by up to 0.03 eV (1.9%), a wider cell (where the site was the same) by 0.007 eV (0.5%), and more held layers by 0.07 eV (4.5%), where the percentages are of those energies' mean size.", "method": "Plane-wave PAW DFT in our DFT code. rev-vdW-DF2 made the structures and vibrations, from starts that learned potentials proposed, and r²SCAN+rVV10, optB88-vdW and RPBE are single points on those structures. optB88-vdW is close kin to rev-vdW-DF2, so their agreement shows little. RPBE has no dispersion, so it binds large fragments too weakly, to the slab and to each other. A star marks what is adsorbed. Energies are electronic, with no zero-point energy unless they say so. PET-MAD ran with D3 dispersion. The slab is Al66Ti18, with its lowest 48 atoms held, in a cell of 1.40 nm² by 27.5 Å, with a dipole correction. Its k-mesh is 2×2 shifted for structures and 3×3 shifted for energies, which are extrapolated from a Gaussian smearing of 0.2 eV. Each energy had a search for lower electronic states. rev-vdW-DF2's also tested for a magnet, and the other methods have spin only where it found one. In a bond or a structure the slab's atoms are marked (s) and the layer's (l), and z is from the slab's highest atom under the layer alone. Atoms count as bonded within 1.22 times the sum of their covalent radii plus 0.1 Å, and hollows of different stacking aren't told apart. Wavenumbers are with the slab held still, so by the reduced mass the stretch of a bond to one of its atoms is too low, by up to about half where that atom is much the lighter. The layer is held still too, so the stretch of a heavy atom's bond to one of its light atoms can be several times too low. The layer's copies are spectators, and whatever the equation names is added to them. Every structure has that same count, which stay whole on the slab but are arranged anew, and its energy is taken against the layer alone, as its own search arranged it, which needn't be the lowest way. What is added can squeeze the spectators into the rest of a small cell, which can cost more than on a wide face at this coverage. Only a metal atom that is added, bare or in a complex, may bond to spectators, and not if one of its ligands is their like. Any other bond to one counts as another species, and so as another step. Whether such a layer would form, or last at a process's temperature, isn't tested here. Each reactant and product is at its lowest found, in a cell of its own with the whole layer. But Ti(CH3)Cl3* was sought by landing the free molecule, so a lower form may lie behind a barrier. A path may pass through such a form, and the values still count from the given one.", "the_layer_alone_in_rev-vdW-DF2": {"copies_by_their_bonds": {"C to 1 Al": 10}}, "search": "The learned potential PET-MAD began 18 scans and 40 guesses with the bonds half made, tried tops in 176 further arrangements of the spectators, and refined the lowest. A further search put DFT's top on the clean face among the spectators. DFT tried only the lowest few paths, and a lower one may exist. Moves between sites, of the spectators too, are taken to be faster than the step.", "known_errors": ["Against 15 barriers of small molecules on Ru, Rh, Ir and NiAl, derived from measurements (three are those of functionals that match molecular beams, one of them RPBE), the mean absolute error was 0.41 eV (46% of the mean size) in rev-vdW-DF2, 0.50 (55%) in r²SCAN+rVV10, 0.35 (39%) in optB88-vdW and 0.16 (18%) in RPBE. On average rev-vdW-DF2 put the 7 from the gas 0.56 eV (77%) too low, the 5 splittings on the surface 0.29 eV (31%) too low and the 3 recombinations 0.28 eV (22%) too high. In rev-vdW-DF2, 29 differences between them of over 0.2 eV (0.87 on average) were 58% off, and 86% had the right sign. So rev-vdW-DF2 missed our pass mark (0.2 eV and 25%, with differences under 50% off and 85% right in sign). RPBE met it. Trends between faces are barely tested. No measured case had a halogen, a precursor or a large ligand, or was on Mo or a silicide.", "In all 26 whole reactions that were checked against tabulated enthalpies (of metal halides, carbonyls and RuO₄), all four methods put the way from the gaseous precursor to the film too far uphill, by a mean 1.6 to 1.9 eV a molecule (47% to 57% of the mean size). Their spread doesn't show this error, and how it's shared among the steps is unknown.", "That check is of clean faces. Among spectators only two values were checked, water's binding among O on Ru and CO's barrier to burning among O on Rh (with 0.44 of a layer, against the measured 0.5), and the mean absolute error was 0.18 eV (20% of the mean size) in rev-vdW-DF2, 0.33 (37%) in r²SCAN+rVV10, 0.18 (21%) in optB88-vdW and 0.27 (30%) in RPBE. These are too few for a pass.", "A lower arrangement may exist. A fragment that is no step's reactant has seldom had such a start.", "Of 161 random states and tops on covered faces, a search twice as long from another seed found one lower by over 0.1 eV for 29 (18%), by 1.12 eV at most, and only a higher one for 25. It found one for 1 of the 2 that had none.", "In 14 random cases with no spin in the narrower cells, VASP's r²SCAN+rVV10 gave the saddles' heights over their two ends within 0.008 eV of this program's on average (1.0% of their mean size), and 0.04 eV at worst."], "outcome": "On the lowest proposed path DFT couldn't converge this step's saddle, so the barrier is only an estimate, which may be too high or too low. The top is no stationary point: DFT relaxed it with its reacting coordinates held where PET-MAD's path was highest, and with springs on any other bond within the adsorbate that was about to part. ", "top_above_the_reactants_eV": {"clean": {"rev-vdW-DF2": 0.56, "r²SCAN+rVV10": 0.62, "optB88-vdW": 0.54, "RPBE": 0.4}}, "top_above_the_free_molecule_eV": {"clean": {"rev-vdW-DF2": -1.69, "r²SCAN+rVV10": -1.71, "optB88-vdW": -1.71, "RPBE": -0.52}}, "in_rev-vdW-DF2": {"apart": {"Ti(CH3)Cl3*": "it lies clear of the slab"}, "at_the_top": {"bonds_to_the_slab_Å": {"Ti1–Al(s)": [2.81], "Cl8–Al(s)": [2.65], "Cl8–Ti(s)": [2.66]}, "own_bonds_Å": {"Ti1–C2": 2.05, "C2–H3": 1.1, "C2–H4": 1.1, "C2–H5": 1.1, "Ti1–Cl6": 2.25, "Ti1–Cl7": 2.22, "Ti1–Cl8": 2.67}, "bader_charge_e": "not given, as its basins were doubtful", "work_function_eV": {"the_layer_alone": 4.74, "with_it": 4.87}, "wavenumbers_cm-1": "28 39 48 80 86 101 132 139 153 159 176 190 231 371 412 445 512 523 1087 1348 1356 2920 3005 3029", "to_the_nearest_spectators_Å": ["H5–H(l) 2.34", "Cl8–H(l) 2.54", "Cl7–H(l) 2.65"], "structure_Å": "Ti1 0.00 0.00 2.96; C2 1.94 0.22 3.58; H3 2.50 -0.71 3.39; H4 1.87 0.37 4.67; H5 2.44 1.09 3.12; Cl6 -0.57 -1.79 4.18; Cl7 -0.84 1.87 3.80; Cl8 0.19 -1.69 0.89; Al(s) 0.48 0.88 0.33; Ti(s) -0.86 -2.21 -1.49; H(l) 4.33 1.33 1.76; H(l) 2.68 -1.97 1.32; H(l) -1.77 2.42 1.37"}}, "notes": ["Ti(CH3)Cl3* is bound differently on the clean face (Ti to 4 Al and 1 Ti; C to 1 Al; Cl to 1 Al (×3)), so the two faces' values are of unlike states.", "In RPBE the reactant lies above the free molecule at this structure, so barriers and rates from that state mean little there."], "doubts": ["Some of these results are doubtful; see the notes after them."], "notes_on_the_results": {"doubts": ["In rev-vdW-DF2 1 of 7 starts of Ti(CH3)Cl3* didn't stay as they were. The lowest of those moved an atom of the surface by 1.8 Å, 0.36 eV above the given state.", "The top, with the layer, moves an atom of the slab by about 1.06 Å, so it doesn't simply lie on the face as that was cut.", "The layer itself may not last. In rev-vdW-DF2 a structure of it in which one of the slab's atoms left its site lay 0.38 eV lower, and was set aside."]}, "run_times": ["a search for a fragment's layers with the learned potential PET-MAD (172 atoms): 10,396 s on 16 vCPUs (AMD EPYC).", "anneals by molecular dynamics, and relaxations with a learned potential, and not DFT (124 atoms): 43 s on one shared H100.", "relaxations with a learned potential, and not DFT (124 atoms): 2 s on one shared H100.", "rev-vdW-DF2 relaxation of a slab in our DFT code, 5 runs (124 atoms): 133 to 323 s each on 16 vCPUs (AMD EPYC, Intel Xeon).", "rev-vdW-DF2 single point on a slab in our DFT code, with a search for lower electronic states, 4 runs (124 to 132 atoms): 44 to 334 s each on 16 vCPUs (AMD EPYC, Intel Xeon).", "a search for a fragment's poses with the learned potential PET-MAD (92 atoms): 869 s on 16 vCPUs (Intel Xeon).", "a search for a step's saddles with the learned potential PET-MAD, 3 runs (92 to 132 atoms): 1,179 to 3,184 s each on 16 vCPUs (AMD EPYC).", "a search for a fragment's poses among spectators with the learned potential PET-MAD (132 atoms): 746 s on 16 vCPUs (Intel Xeon).", "rev-vdW-DF2 search for a saddle and its ends in our DFT code, with the learned potential PET-MAD choosing the steps (132 atoms): 1,303 s on 16 vCPUs (AMD EPYC).", "r²SCAN+rVV10 single point on a slab in our DFT code, with a search for lower electronic states, 2 runs (124 to 132 atoms): 123 to 312 s each on 16 vCPUs (AMD EPYC, Intel Xeon).", "optB88-vdW single point on a slab in our DFT code, with a search for lower electronic states, 2 runs (124 to 132 atoms): 44 to 75 s each on 16 vCPUs (AMD EPYC, Intel Xeon).", "RPBE single point on a slab in our DFT code, with a search for lower electronic states, 2 runs (124 to 132 atoms): 39 to 42 s each on 16 vCPUs (AMD EPYC).", "rev-vdW-DF2 force constants of an adsorbate by finite differences in our DFT code, 2 runs (132 atoms): 616 to 1,127 s each on 16 vCPUs (AMD EPYC, Intel Xeon)."]}